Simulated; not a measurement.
{"formula": "Sr4Zr3TiO12", "space_group": "P-1", "property": "refractive index and optical absorption", "method": {"name": "r²SCAN by independent particles, moved to HSE06's gap, without excitons, local fields, phonons or spin–orbit coupling", "program": "dft", "known_error": "In our tests on 54 crystals with direct gaps over 1.2 eV, it missed the refractive index measured below the gap by 3% on average, while Abbe numbers were about a quarter too high, and absorption near the edge was often only half the measured."}, "notes": ["The onsets share the error of HSE06's gap. In our tests on 35 oxides of early transition metals to which it gave over 4 eV, HSE06's gap was always wider than the measured one, mostly an edge of absorption, by 1.0 eV on average.", "The remaining notes are on the crystal's structure and ground state.", "In a wide-gap oxide of Ti, V, Nb, Ta, Mo or W, the gap in r²SCAN is typically 0 to 15% below the measured edge of absorption, by our tests."], "values": {"refractive_index_at_long_wavelengths": 2.03, "electronic_permittivity": 4.14, "refractive_index_at_589_nm": 2.08, "refractive_index_at_589_nm_by_polarisation": {"at 30° from b": 2.07, "at 44° from a": 2.08, "at 46° from a": 2.09}, "birefringence_at_long_wavelengths": 0.015, "birefringence_at_589_nm": 0.016, "abbe_number": 31, "onset_of_direct_absorption_at_1_per_μm_eV": 4.54, "onset_above_band_gap_eV": 0.3, "onset_of_direct_absorption_at_10_per_μm_eV": 4.97, "direct_absorption_at_589_nm_per_μm": 0, "efficiency_of_an_ideal_solar_cell_0.5_μm_thick_by_direct_absorption_percent": 0.0}, "structure": {"cell": {"a": 5.736, "b": 5.742, "c": 8.138, "alpha": 89.94, "beta": 89.97, "gamma": 89.94}, "sites": [["Sr", "2i", 0.0022, 0.4805, 0.7416], ["Sr", "2i", 0.4975, 0.9778, 0.7421], ["Zr", "1a", 0, 0, 0], ["Zr", "1b", 0, 0, 0.5], ["Zr", "1e", 0.5, 0.5, 0], ["Ti", "1h", 0.5, 0.5, 0.5], ["O", "2i", 0.0636, 0.9849, 0.2511], ["O", "2i", 0.2023, 0.7017, 0.9663], ["O", "2i", 0.2417, 0.7264, 0.5309], ["O", "2i", 0.2735, 0.241, 0.5287], ["O", "2i", 0.2985, 0.2022, 0.9694], ["O", "2i", 0.4424, 0.4916, 0.2592]], "relaxed_in": "r²SCAN", "starting_structure": "a calculated one from the Materials Project"}, "ground_state": {"method": "r²SCAN", "program": "dft", "energy_above_hull_meV_per_atom": 14, "magnetic_order": "none"}, "notes_on_the_results": {"notes": ["Every transition is moved up by 1.12 eV, which makes the least direct gap 4.24 eV, as in HSE06. That is also its band gap.", "The transition across r²SCAN's least direct gap, at Γ, is forbidden or nearly so: its Kane energy 2|p|²/m is under 0.01 eV. The first transition at that point whose mean Kane energy is 1 eV or more lies 0.76 eV higher.", "Direct absorption that is under 1 per μm, but can still matter in a thick piece, begins at the least direct gap of 4.24 eV.", "Some polarisation reaches 1 per μm at 4.50 eV, and at 4.74 eV all of them do, a spread of 0.24 eV. The first polarisation lies nearly perpendicular to the ac plane and the last along c, 86° apart.", "Up to 11 eV, the mean ε₂, smoothed, has peaks of 3.9 at 5.6 eV, 6.1 at 8.0 eV and 4.6 at 10.1 eV."]}, "run_times": {"this_property": ["HSE06 single point with band energies (20 atoms, 24 k-points, bands at 4 k-points): 19 s on 16 vCPUs (AMD EPYC).", "r²SCAN single point with independent-particle optics, 2 runs (20 atoms, 64 k-points): 22 s (1 k-point for the optics, 72 empty bands) and 7.5 min (99 empty bands) on 16 vCPUs (AMD EPYC).", "Together these used 2.2 vCPU-hours."]}}